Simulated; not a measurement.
{"formula": "Ni9RuGa2", "space_group": "P4/mmm", "property": "optical response and colour of a metal", "method": {"name": "r²SCAN", "program": "dft", "known_error": "In our tests on 21 metals, its reflectance near 633 nm missed the measured one by 4 percentage points in the median, but by 19 to 28 in copper, TiN and AuAl₂, and in an earlier test by 38 in VN."}, "notes": ["The spectrum is that of independent particles, without local fields or spin–orbit coupling. The free electrons' damping isn't calculated, but taken as 0.1 eV. The transitions between bands are smeared by 0.1 eV, and their lifetimes, which would smooth peaks and dips, are left out.", "A reflectance is a flat surface's at normal incidence, and the colour is that of its mirror reflection in daylight. They and ε are means over polarisations. The film is free-standing and has that mean ε, and the sunlight is AM1.5G. The sphere is far smaller than the wavelength, and a value for a range is a mean over photon energy.", "These are the figures of the magnetic order that is given, and can change much with that order. The plasma energy and colour can be far off if the moments are false.", "The lowest plasmon is taken as the first energy at which ε₁ rises through zero with an ε₂ under 2, or under 5 if that zero is sharp. The strongest peak of energy loss can lie far higher. Over 8 eV ε₁ often grazes zero, so the plasmon can be many eV wide, and another zero could have counted. Its energy hasn't been tested against measurement.", "The remaining notes are on the crystal's structure and ground state.", "r²SCAN can give a metal moments that are too large, or that the real one lacks, and can choose the wrong order."], "caution": "The crystal's structure or ground state is in some doubt; see the notes after the results.", "values": {"unscreened_plasma_energy_of_free_electrons_eV": 4.48, "least_unscreened_plasma_energy_over_polarisations_eV": 4.26, "polarisation_of_plasmon_and_onset": "none, as they are those of the mean ε", "lowest_plasmon_eV": 12.94, "interband_onset_eV": null, "reflectance_percent": {"450 nm": 63, "550 nm": 68, "633 nm": 70, "650 nm": 70}, "permittivity_at_633_nm": {"ε1": -15, "ε2": 28}, "interband_ε2": {"0.5 eV": 54, "0.75 eV": 61, "1 eV": 55, "1.25 eV": 54, "1.5 eV": 45, "2 eV": 26, "3 eV": 12, "5 eV": 6.2}, "plasmonic_quality_−ε1/ε2_at_633_nm": 0.53, "colour_CIELAB": {"L*": 86, "a*": 0, "b*": 4, "C*": 4}, "sunlight_absorbed_by_an_opaque_piece_percent": 32, "daylight_through_a_10_nm_film_percent": 18, "width_of_hyperbolic_range_eV": 0.0, "absorption_of_a_small_sphere_in_water_um2_per_um3": {"400 to 700 nm": 14, "700 to 1350 nm": 3.0}, "mean_interband_ε2_from_800_to_2500_nm": 54}, "structure": {"cell": {"a": 3.567, "c": 10.606}, "sites": [["Ni", "1a", 0, 0, 0], ["Ni", "2e", 0, 0.5, 0.5], ["Ni", "2g", 0, 0, 0.3342], ["Ni", "4i", 0, 0.5, 0.1683], ["Ru", "1c", 0.5, 0.5, 0], ["Ga", "2h", 0.5, 0.5, 0.3363]], "relaxed_in": "r²SCAN", "starting_structure": "a calculated one, made by putting other elements into a structure from the Materials Project or the Crystallography Open Database and relaxing it with the learned potential PET-OMat"}, "ground_state": {"method": "r²SCAN", "program": "dft", "energy_above_hull_meV_per_atom": 31, "magnetic_order": "ferromagnetic"}, "notes_on_the_results": {"notes": ["The free electrons' plasma energy is 4.48 eV (4.6 across c and 4.3 along c). With the transitions between bands, the lowest plasmon lies at 12.94 eV, where the mean ε₁ rises through zero and ε₂, with the free electrons' part, is 2.0.", "The mean ε₂ of the transitions between bands is already over 1 at 0.3 eV, the lowest energy that is looked at, so no onset is given. A clear window, in which it stays under 1 just above the plasmon, is looked for only where the plasmon lies under 5 eV.", "The absorption of a small sphere of it in water has no strong, clear peak between 0.5 and 5 eV, but rises to 74 μm² per μm³ by 5 eV. The sphere's plasmon needs ε₁ near −3.5 and a small ε₂.", "From 0.80 eV to 1.18 eV, ε₁ is negative for one polarisation and positive for another. But to count as hyperbolic it has to be larger in size than ε₂ in both, and no such range is 0.05 eV wide. Within that stretch it comes nearest at 1.00 eV, where ε is −4.5 + 58i across c and 7.8 + 56i along c.", "The remaining notes are on the crystal's structure and ground state.", "The ground state leaves out spin–orbit coupling, which is strong on Ru, and can change or remove the moments, and with them the order and any gap."]}, "run_times": {"this_property": ["r²SCAN single point with independent-particle optics (12 atoms, 784 k-points, 196-point k-mesh for the optics, 202 bands, k·p interpolation between the k-points, spin-polarised): 76 s on 16 vCPUs (AMD EPYC)."]}}